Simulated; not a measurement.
{"formula": "Zr6Sb2N", "space_group": "C2/m", "property": "optical response and colour of a metal", "method": {"name": "r²SCAN", "program": "dft", "known_error": "In our tests on 21 metals, its reflectance near 633 nm missed the measured one by 4 percentage points in the median, but by 19 to 28 in copper, TiN and AuAl₂, and in an earlier test by 38 in VN."}, "notes": ["The spectrum is that of independent particles, without local fields or spin–orbit coupling. The free electrons' damping isn't calculated, but taken as 0.1 eV. The transitions between bands are smeared by 0.1 eV, and their lifetimes, which would smooth peaks and dips, are left out.", "A reflectance is a flat surface's at normal incidence, and the colour is that of its mirror reflection in daylight. They and ε are means over polarisations. The film is free-standing and has that mean ε, and the sunlight is AM1.5G. The sphere is far smaller than the wavelength, and a value for a range is a mean over photon energy.", "The lowest plasmon is taken as the first energy at which ε₁ rises through zero with an ε₂ under 2, or under 5 if that zero is sharp. The strongest peak of energy loss can lie far higher. Over 8 eV ε₁ often grazes zero, so the plasmon can be many eV wide, and another zero could have counted. Its energy hasn't been tested against measurement."], "structure": {"cell": {"a": 11.254, "b": 3.617, "c": 9.014, "beta": 90.9}, "sites": [["Zr", "4i", 0.0467, 0, 0.7542], ["Zr", "4i", 0.3675, 0, 0.5446], ["Zr", "4i", 0.3736, 0, 0.964], ["Sb", "4i", 0.244, 0, 0.2492], ["N", "2a", 0, 0, 0]], "relaxed_in": "r²SCAN", "starting_structure": "a calculated one, made by putting other elements into a structure from the Materials Project or the Crystallography Open Database and relaxing it with the learned potential PET-OMat"}, "values": {"unscreened_plasma_energy_of_free_electrons_eV": 2.84, "least_unscreened_plasma_energy_over_polarisations_eV": 1.97, "polarisation_of_plasmon_and_onset": "in the direction in which the crystal conducts best", "lowest_plasmon_eV": 17.27, "interband_onset_eV": null, "reflectance_percent": {"450 nm": 48, "550 nm": 52, "633 nm": 54, "650 nm": 54}, "permittivity_at_633_nm": {"ε1": 2.3, "ε2": 22}, "interband_ε2": {"0.5 eV": 51, "0.75 eV": 32, "1 eV": 27, "1.25 eV": 26, "1.5 eV": 27, "2 eV": 22, "3 eV": 12, "5 eV": 8.7}, "colour_CIELAB": {"L*": 78, "a*": 0, "b*": 4, "C*": 4}, "sunlight_absorbed_by_an_opaque_piece_percent": 46, "daylight_through_a_10_nm_film_percent": 24, "width_of_hyperbolic_range_eV": 0.0, "absorption_of_a_small_sphere_in_water_um2_per_um3": {"400 to 700 nm": 16, "700 to 1350 nm": 4.8}, "mean_interband_ε2_from_800_to_2500_nm": 30}, "ground_state": {"method": "r²SCAN", "program": "dft", "energy_above_hull_meV_per_atom": 43, "magnetic_order": "none"}, "notes_on_the_results": {"notes": ["The free electrons' plasma energy is 2.84 eV (3.7 along b, 2.6 at 14° from c and 2.0 at 13° from a). The plasmon is given for light polarised in the direction in which the crystal conducts best. That polarisation's ε₁ first rises through zero at 1.05 eV, but with an ε₂ of 23 that is too damped to count as a plasmon. The lowest zero that is sharp, or has little loss, is the plasmon at 17.27 eV.", "For light polarised in the direction in which the crystal conducts best, the ε₂ of the transitions between bands is already over 1 at 0.3 eV, the lowest energy that is looked at, so no onset is given. A clear window, in which it stays under 1 just above the plasmon, is looked for only where the plasmon lies under 5 eV.", "At 633 nm, depending on the polarisation, the reflectance runs from 50 to 57%, a contrast of 7 points.", "The absorption of a small sphere of it in water has no strong, clear peak between 0.5 and 5 eV, but rises to 50 μm² per μm³ by 5 eV. The sphere's plasmon needs ε₁ near −3.5 and a small ε₂.", "From 5.35 eV to 6.84 eV, ε₁ is negative for one polarisation and positive for another, and that is the widest of several such stretches. But to count as hyperbolic it has to be larger in size than ε₂ in both, and no such range is 0.05 eV wide. Within that stretch it comes nearest at 6.08 eV, where ε is −2.3 + 9.7i at 16° from a and 1.1 + 8.3i at 15° from c."]}, "run_times": {"this_property": ["r²SCAN single point with independent-particle optics (9 atoms, 324 k-points, 138 bands, k·p interpolation between the k-points): 2.5 min on 4 vCPUs (AMD EPYC)."]}}